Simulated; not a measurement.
{"formula": "TiPd14Sn", "space_group": "P4/mmm", "property": "Bader charges", "method": {"name": "r²SCAN, with Bader's analysis of the density", "program": "our DFT code", "known_error": "In our tests on over 100 crystals, our DFT code's and VASP's mean charges of an element differed by 0.01 e in the median, and by about 0.3 e at most, in perchlorates, where our DFT code's match a calculation with all the electrons."}, "notes": ["Sites are numbered by element in the order of the structure's list, and are given only where an element's atoms differ by 0.05 e or more.", "A Bader charge is not an oxidation state: in a salt it's usually smaller, and in an alloy it also counts how the atoms share the space.", "Our own script averages the atoms' charges, and gives any maximum of the density on a bond between two like atoms of a non-metal or metalloid to those atoms.", "Electrons between the atoms, as in an electride, count as an atom's unless the density has a maximum there.", "The values leave out spin–orbit coupling."], "values": {"mean_charges_e": {"Ti": 1.61, "Pd": -0.18, "Sn": 0.94}, "charges_of_unlike_sites_e": {"Pd1": -0.03, "Pd2": -0.06, "Pd3": -0.05, "Pd4": -0.32, "Pd5": -0.21}, "mean_basin_volumes_Å3": {"Ti": 9.5, "Pd": 15.6, "Sn": 14.6}}, "structure": {"cell": {"a": 5.591, "c": 7.761}, "sites": [["Ti", "1a", 0, 0, 0], ["Pd", "1b", 0, 0, 0.5], ["Pd", "1d", 0.5, 0.5, 0.5], ["Pd", "2e", 0, 0.5, 0.5], ["Pd", "2f", 0, 0.5, 0], ["Pd", "8r", 0.2462, 0.2462, 0.2461], ["Sn", "1c", 0.5, 0.5, 0]], "relaxed_in": "r²SCAN", "starting_structure": "a calculated one from the Alexandria database"}, "ground_state": {"method": "r²SCAN", "program": "our DFT code", "energy_above_hull_meV_per_atom": 35, "magnetic_order": "none"}, "run_times": {"this_property": ["Our DFT code, r²SCAN single point with Bader charges (16 atoms, 864 k-points): 42 s on 16 vCPUs (Intel Xeon)."]}}